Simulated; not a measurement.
{"formula": "Ba2LaNbO6", "space_group": "C2/m", "property": "core-level shift in X-ray photoemission", "of": {"line": "La 3d", "reference": "fcc lanthanum, in space group 225"}, "method": {"name": "r²SCAN without spin–orbit coupling, with a core electron taken out of one atom in a supercell of 40 atoms, and the valence electrons relaxed (ΔSCF). Our own script subtracts the reference crystal's result", "program": "VASP 6.6.1, with our DFT code and pydefect 0.10.1 for a charged supercell's images", "known_error": "We have set no line of La against a measurement, and it may miss by more than other elements' did. In our tests on 16 lines of oxides with a gap, 11 shifts were 0.4 to 1.5 eV above the measured ones, by 1.1 on average, and the others, which were Ti's and those of the narrow-gap Bi₂O₂Se, were up to 0.8 below them."}, "notes": ["The hole leaves the supercell charged. The screening part includes a correction of +0.53 eV for its periodic images, with the electrons' permittivity of 4.5 that our DFT code gives in r²SCAN.", "Counted from the valence band's top, as the known error's measurements of such crystals are too, a shift tells as much of that top as of the atom's charge. Counted from the Fermi level, as most spectra are, the line would lie higher by up to that top's real distance from the conduction band. The top is r²SCAN's, whose error differs between kinds of state, so a small shift between two crystals with unlike tops may be the functional's.", "A real line of La is often split, since a hole can change the filling of the f shell or couple to it, and this gives only one energy for it. The shell needn't screen the hole here as it does in the reference, which can itself shift the line by 1 eV or more. In our tests, a second code's shift was 0.7 eV lower than VASP's for La in LaN, and 1.2 for Ce in CeO₂.", "A positive shift is a higher binding energy than the reference's. The initial-state part is from the level's depth in the ground state, and the screening part is positive where the hole is screened less well than in the reference. Satellites, vibrations and surfaces are left out.", "The level's depth is from the crystal's own cell, and the screening part from two runs of the supercell with the same settings, with the hole and without. There the hole's atom is a species of its own, and the others may have softer PAW files.", "The reference was calculated at its structure as relaxed in r²SCAN.", "The remaining notes are on the crystal's structure and ground state.", "In a wide-gap oxide of Ti, V, Nb, Ta, Mo or W, the gap in r²SCAN is typically 0 to 15% below the measured edge of absorption, by our tests."], "values": {"binding_energy_shift_eV": -0.06, "initial_state_part_eV": -4.25, "screening_part_eV": 4.19, "counted_from": "the valence band's top", "reference_counted_from": "the Fermi level"}, "structure": {"cell": {"a": 10.529, "b": 6.092, "c": 6.171, "beta": 125.13}, "sites": [["Ba", "4i", 0.2478, 0, 0.7407], ["La", "2a", 0, 0, 0], ["Nb", "2d", 0, 0.5, 0.5], ["O", "4i", 0.2738, 0, 0.2012], ["O", "8j", 0.0402, 0.2687, 0.3152]], "relaxed_in": "r²SCAN", "starting_structure": "a measured one from the Crystallography Open Database"}, "ground_state": {"method": "r²SCAN", "program": "our DFT code", "energy_above_hull_meV_per_atom": 0, "magnetic_order": "none"}, "notes_on_the_results": {"notes": ["Only the shift is given, since we have no measured line of the reference to set a scale."]}, "run_times": {"this_property": ["Our DFT code, r²SCAN DFPT permittivity and Born charges with their ground state (10 atoms, 60 k-points, further k-points of its own for the field's response): 10 s on 16 vCPUs (AMD EPYC).", "pydefect, image-charge correction: 3 s on 4 vCPUs (AMD EPYC).", "Its runs, timed or not, include those on its reference."]}}